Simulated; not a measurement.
{"formula": "KPbScBr6", "space_group": "P-31c", "property": "relaxed structure and formation energy", "method": {"name": "r²SCAN+rVV10", "program": "dft"}, "notes": ["A learned potential took the relaxation's first steps, and DFT finished it. No distortion of lower symmetry was looked for, except any that an order of spins or orbitals brings, so the crystal may be unstable against one.", "The values with spin–orbit coupling rest on a further run, with no atom moved. All the others leave it out. In our tests on four compounds of Pb, formation energies lay 0.12 eV per atom below measured enthalpies on average without the coupling, and 0.03 below with it.", "The hull is built from a list of measured and predicted phases of these elements, in the same method. Most of those were relaxed by a learned potential and then loosely by DFT, which in a few left the potential's cell as it was.", "In our tests the cohesive energies of 22 transition metals missed by 0.4 eV per atom on average, and a compound carries its elements' errors in proportion.", "Without spin–orbit coupling, which lowers free atoms of Tl, Pb, Bi and Po, the cohesive energy is too high.", "The formation energy is relative to bcc K, fcc Pb, hcp Sc (ferromagnetic in r²SCAN+rVV10, unlike the real metal; the moments lower that metal by about 40 meV per Sc atom) and solid Br₂.", "Our list of phases has no other structure of this formula, so none was compared.", "The gap of a halide in r²SCAN+rVV10 is typically 25 to 35% too narrow, by our tests.", "With spin–orbit coupling a gap in r²SCAN+rVV10 is usually too narrow, so it needn't be nearer the real one than the gap without."], "structure": {"cell": {"a": 7.404, "c": 13.211}, "sites": [["K", "2b", 0, 0, 0], ["Pb", "2c", "1/3", "2/3", 0.25], ["Sc", "2d", "2/3", "1/3", 0.25], ["Br", "12i", 0.0366, 0.3835, 0.6317]], "relaxed_in": "r²SCAN+rVV10", "before_relaxation": {"source": "a calculated one from the Alexandria database", "space_group": "P-31c", "cell": {"a": 7.487, "c": 14.074}, "sites": [["K", "2b", 0, 0, 0], ["Pb", "2c", "1/3", "2/3", 0.25], ["Sc", "2d", "2/3", "1/3", 0.25], ["Br", "12i", 0.0374, 0.3845, 0.6381]]}}, "values": {"formation_energy_eV_per_atom": -1.647, "energy_above_hull_meV_per_atom": 29, "cohesive_energy_eV_per_atom": 3.55, "band_gap_eV": 3.42, "gap_is_direct": true, "least_direct_gap_eV": 3.42, "density_g_per_cm3": 4.08, "volume_Å3_per_atom": 34.84, "magnetic_order": "none", "formation_energy_with_spin_orbit_eV_per_atom": -1.613, "band_gap_with_spin_orbit_eV": 3.24, "least_direct_gap_with_spin_orbit_eV": 3.24, "dimensions_of_bonding": 3, "is_polar": false, "nearest_neighbours_Å": {"Sc–Br": 2.66, "Pb–Br": 3.01, "K–Br": 3.22}, "neighbours": {"K": "6 Br at 3.22 Å [KBr₆ octahedron, angles 86 to 94°]", "Pb": "6 Br at 3.01 Å [PbBr₆ octahedron, angles 76 to 95°]", "Sc": "6 Br at 2.66 Å [ScBr₆ octahedron]", "Br": "1 Sc at 2.66 Å, 1 Pb at 3.01 Å and 1 K at 3.22 Å"}, "lowest_mixture_of_other_formulas": [{"formula": "KPb2Br5", "space_group": "P2_1/c", "share_of_atoms": 0.444, "formation_energy_eV_per_atom": -1.308, "structure_is_from": "the Materials Project"}, {"formula": "ScBr3", "space_group": "R-3", "share_of_atoms": 0.37, "formation_energy_eV_per_atom": -1.954, "structure_is_by_analogy": true}, {"formula": "K3ScBr6", "space_group": "P2_1/c", "share_of_atoms": 0.185, "formation_energy_eV_per_atom": -2.0, "structure_is_by_analogy": true}], "energy_above_that_mixture_meV_per_atom": 29}, "notes_on_the_results": {"notes": ["Through its 6 Br, Pb shares edges with 3 Sc. Through its 6 Br, Sc shares edges with 3 Pb. That count leaves out K.", "No moments survive from a start with parallel spins.", "The band gap is direct, at a point near k = (0.35, −0.18, 0.05). Here k is in the reciprocal axes of the conventional cell."], "on_the_method": {"known_error": "On compounds with a large volume per atom in our tests, it missed measured formation enthalpies by 0.06 eV per atom and volumes by 1.7% on average. Its competing phases and elements may have used any of our builds. Put on one zero, their energies agreed within 0.13 meV per atom in nine of ten, but about one magnetic run in fifty ended in another state."}}, "run_times": {"relaxation_and_ground_state": ["The learned potential PET-MAD, first guess at the structure, which DFT may not use (18 atoms): 14 s on 4 vCPUs (Intel Xeon).", "r²SCAN+rVV10 single point, 2 runs (18 atoms): 6 s (12 k-points) and 16 s (18 k-points, spin-polarised) on 4 vCPUs (AMD EPYC).", "r²SCAN+rVV10 single point (18 atoms, 75 k-points): 8 s on 16 vCPUs (Intel Xeon).", "r²SCAN+rVV10 relaxation (18 atoms, 18 k-points, 7 steps): 14 s on 16 vCPUs (Intel Xeon).", "r²SCAN+rVV10 single point with band energies, 2 runs (18 atoms, 18 k-points): 5 s (bands at 14 k-points) and 8 s (bands at 26 k-points) on 16 vCPUs (Intel Xeon).", "r²SCAN+rVV10+SOC single point with band energies, 2 runs (18 atoms, 12 k-points): 18 s (with a search for the band edges over many further k-points) and 20 s (bands at 11 k-points) on 16 vCPUs (Intel Xeon).", "Together these used 22 vCPU-minutes."]}}